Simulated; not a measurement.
{"formula": "Na6OsO6", "space_group": "R-3", "property": "magnetic ground state among collinear orders", "method": {"name": "r²SCAN", "program": "dft", "known_error": "On insulators without a U in our tests, it told rightly whether a magnet has a net moment or is an antiferromagnet in 124 of 135, missed measured ordered moments by 0.4 μB on average, and gave an order to 9 of 22 that really have none. Its competing phases and elements may have used any of our builds. Put on one zero, their energies agreed within 0.13 meV per atom in nine of ten, but about one magnetic run in fifty ended in another state."}, "notes": ["The moments are spins alone, and a site's is that within a sphere whose radius is about 0.4 of its atom's shortest bond. That holds only a third to three quarters of a 4d or 5d ion's spin.", "The values with spin–orbit coupling rest on a further run, with no atom moved and the spins started along c. All the others leave it out.", "The magnetic orders were compared without spin–orbit coupling, which is strong on Os, and can change which is lowest."], "caution": "Some of these results are doubtful; see the notes after them.", "structure": {"cell": {"a": 8.82, "c": 7.362}, "sites": [["Na", "18f", 0.0471, 0.2609, 0.6695], ["Os", "3a", 0, 0, 0], ["O", "18f", 0.0447, 0.1978, 0.1549]], "relaxed_in": "r²SCAN", "starting_structure": "a calculated one, made by putting other elements into a structure from the Materials Project or the Crystallography Open Database and relaxing it with the learned potential PET-OMat"}, "values": {"magnetic_order": "antiferromagnetic", "kind_of_order_is_decided_in_this_method": true, "net_moment_μB_per_formula_unit": 0.0, "site_moments_μB": {"Os": [0.9, -0.9], "O": [0.11, -0.11, 0.05, -0.05]}, "with_spin_orbit": {"sizes_of_spin_moments_μB": {"Os": 0.86}}, "without_it_on_the_same_k_points": {"sizes_of_spin_moments_μB": {"Os": 0.9}}, "list_of_orders": [{"order": "parallel spins", "energy_meV_per_magnetic_atom": 0}, {"order": "spins opposed in 1/6 of the Os–Os pairs at 5.65 Å", "energy_meV_per_magnetic_atom": 9.3}, {"order": "the ground state's order (spins opposed in 1/3 of the Os–Os pairs at 5.65 Å)", "energy_meV_per_magnetic_atom": 16.4}, {"order": "spins opposed in 2/3 of the Os–Os pairs at 5.65 Å", "energy_meV_per_magnetic_atom": 31}, {"order": "spins opposed in all of the Os–Os pairs at 5.65 Å", "energy_meV_per_magnetic_atom": 87}]}, "ground_state": {"method": "r²SCAN", "program": "dft", "energy_above_hull_meV_per_atom": 0}, "notes_on_the_results": {"notes": ["By their coarse meshes of k-points, the list's energies can be several meV off.", "Spins are opposed in 1/3 of the Os–Os pairs at 5.65 Å and in 2/3 at 7.07 Å. The spins form alternating (101) layers, 5.3 Å apart.", "This is the lowest state found from nine collinear starts. The list's distances and energies, per Os, are from rougher runs with fewer k-points, on the structure to which parallel spins first relaxed. With the two compared states relaxed and with the full k-points, this state lies 4.1 meV per Os below parallel spins. The list leaves out further states, from +31 up.", "Parallel spins gain 10.8 meV per Os on leaving the crystal's symmetry, under which the electrons share a degenerate level's orbitals equally. That comes from filling some of those orbitals rather than others, together with the distortion, and mostly from the filling if the atoms hardly move. The comparison of the orders allows for it.", "In its magnetic order, a distortion strains the crystal by up to 0.4% and shifts atoms by up to 0.03 Å, which is averaged out in the structure that is given. Before that averaging, Os has 6 O (4 at 1.93 and 2 at 1.99 Å).", "Without a U, the gap in r²SCAN of a compound with moments on an open d shell can be several times too narrow."]}}